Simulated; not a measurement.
{"material": "amorphous Zn₆₂Ga₃₈ oxide", "nominal_atomic_percent": {"Ga": 17.35, "O": 54.34, "Zn": 28.31}, "how_its_cells_were_made": "The learned potential PET-MAD-S 1.6 cooled 6 melts of about 102 atoms (starting temperature 2700 to 3200 K) at 59 to 71 K/ps, with its pressure corrected to DFT's, to 45% of their starting temperature, and then to 300 K in a few ps. VASP, in r²SCAN+rVV10 without spin, then relaxed each glass's atoms and volume at 0 K. Springs kept the hot anions from pairing. So fast a quench leaves more disorder than a real glass has, and the composition may really crystallise or unmix.", "cell": "Number 2 of 6. One cell's values scatter about the glass's.", "atoms_in_the_cell": {"Ga": 18, "O": 56, "Zn": 29}, "structure": {"method": "A learned potential's quench, last relaxed in r²SCAN+rVV10 by our DFT code.", "cubic_cell_side_angstrom": 10.87, "positions_angstrom": {"Ga": [[4.23, 0.83, 3.03], [9.41, 1.88, 0.97], [2.59, 5.99, 2.22], [5.56, 10.51, 5.36], [5.57, 6.45, 10.61], [6.66, 4.87, 1.92], [3.99, 8.0, 8.31], [0.57, 4.32, 0.11], [2.45, 9.85, 6.05], [10.12, 9.79, 2.09], [6.68, 8.9, 10.48], [2.34, 2.07, 9.31], [4.52, 3.86, 3.99], [5.24, 1.61, 8.2], [7.0, 10.52, 2.05], [0.84, 4.96, 4.9], [0.5, 7.88, 4.16], [0.16, 0.98, 7.13]], "O": [[4.93, 5.16, 9.56], [2.6, 3.66, 8.4], [9.54, 10.82, 7.26], [2.07, 5.41, 0.49], [4.94, 8.15, 9.97], [5.89, 0.5, 6.96], [6.73, 8.66, 1.56], [2.02, 3.73, 5.61], [0.03, 4.28, 9.26], [4.28, 10.12, 2.03], [10.19, 5.9, 0.47], [6.26, 3.79, 3.34], [10.33, 4.08, 4.09], [7.65, 9.52, 9.0], [0.21, 5.7, 6.54], [10.54, 0.59, 1.55], [6.61, 2.07, 9.36], [6.08, 0.35, 3.61], [2.75, 6.64, 8.26], [8.23, 4.59, 8.59], [1.1, 0.87, 8.71], [8.77, 7.64, 7.23], [3.87, 10.09, 4.92], [7.74, 2.17, 5.42], [9.23, 1.6, 10.04], [5.32, 7.77, 7.08], [4.75, 5.0, 5.43], [5.32, 6.05, 1.52], [2.4, 1.42, 2.8], [4.72, 1.91, 1.39], [6.42, 10.74, 0.19], [10.32, 2.7, 7.02], [9.57, 7.54, 4.15], [1.45, 0.56, 5.87], [6.49, 7.43, 4.12], [0.36, 8.42, 8.93], [1.82, 2.65, 0.12], [10.31, 3.43, 1.28], [2.3, 10.26, 0.2], [3.23, 4.37, 2.82], [4.24, 2.12, 4.52], [8.03, 4.94, 5.77], [0.8, 9.14, 2.85], [2.96, 9.47, 7.82], [1.16, 6.19, 3.53], [7.76, 1.57, 1.79], [9.59, 8.69, 0.73], [1.35, 8.37, 5.73], [7.19, 4.1, 0.34], [3.34, 7.58, 2.49], [5.3, 3.29, 7.39], [7.18, 9.68, 5.74], [8.56, 10.09, 3.02], [7.36, 7.0, 10.47], [8.18, 5.8, 2.45], [3.93, 1.14, 9.38]], "Zn": [[7.16, 2.04, 3.6], [2.56, 9.25, 1.94], [8.57, 5.34, 10.36], [9.43, 3.04, 8.84], [8.31, 7.46, 1.47], [2.21, 1.95, 4.7], [1.11, 7.29, 7.39], [8.13, 6.2, 4.37], [5.25, 7.84, 2.57], [8.13, 8.8, 4.39], [1.68, 9.92, 9.28], [0.86, 4.09, 7.53], [7.06, 8.48, 7.35], [10.68, 7.54, 10.51], [7.78, 0.48, 9.56], [4.29, 0.12, 0.23], [3.11, 2.98, 1.52], [9.91, 4.93, 2.41], [9.55, 9.1, 8.17], [6.56, 3.74, 6.03], [9.05, 5.8, 7.24], [2.99, 5.25, 9.59], [6.37, 2.27, 0.46], [9.28, 3.34, 5.47], [7.9, 0.53, 6.47], [5.39, 6.79, 5.49], [3.63, 4.12, 6.79], [1.47, 0.88, 1.17], [6.4, 4.06, 9.02]]}}, "density": {"method": "The volume that VASP's r²SCAN+rVV10 gave after the learned potential's quench.", "known_error": "It was 4% from the measured density (root mean square) in 45 oxide glasses and dense films.", "g_per_cm3": 5.23}, "thermal_conductivity": {"method": "Calculated by the harmonic theory of Allen and Feldman, in r²SCAN+rVV10 without spin, by our plane-wave PAW DFT code. That relaxed the cell's atoms again at its volume, to 0.003 eV/Å, and found its force constants by perturbation theory, at 500 eV and Γ. They were interpolated to 4×4×4 wavevectors, with the long-ranged forces of the Born charges. A mode's diffusivity sums its couplings to the others by the heat flux, and we gave that sum's delta function a Gaussian's standard deviation of 0.93 meV, which is four spacings of the lower half of the modes. The modes have Bose–Einstein statistics, and the structure is frozen at every temperature. Anharmonicity, the long free paths of sound waves, any electrons' heat and a film's interfaces are left out.", "known_error": "It usually reads low, and it failed its check on films. For about 55 bulk oxide glasses at room temperature, it gave a median 0.8 of the measured value, and 0.65 to 1.1 for eight in ten. About a quarter of those were measured as diffusivities, which we multiplied by our own heat capacities. For 19 oxide and nitride films the median was 0.8 too, but that range was 0.5 to 1.6, and it predicted the changes between one laboratory's films no better than assuming none. In–Zn and In–Ga–Zn oxides read 0.45 to 0.75, and no oxide of Hf or Zr could be checked. Other temperatures are nearly unchecked, and the cold values can be much lower still, as Si₃N₄'s was at 100 K.", "at_300_k_w_per_m_k": 0.8, "along_x_y_and_z_at_300_k_w_per_m_k": [0.814, 0.794, 0.793], "by_temperature_w_per_m_k": {"100 K": 0.491, "150 K": 0.622, "200 K": 0.706, "250 K": 0.762, "300 K": 0.8, "400 K": 0.847, "500 K": 0.872, "600 K": 0.888}}, "dielectric_response": {"method": "Perturbation theory in r²SCAN+rVV10 by our DFT code, on a shifted 2×2×2 mesh, with the ions' part from the harmonic modes at Γ. One soft mode can dominate that part in a cell.", "known_error": "These weren't themselves checked against measurements. In 356 oxide cells both constants were a median 2% above those of a method in VASP, whose static constant erred by about 25% against measured oxides. That one was 1.6 to 1.8 times too high for five of nine films with much La or Zr, and only 0.4 to 0.6 of the four highest measured constants, those of Nb₂O₅, SrTa₂O₆, LaLuO₃ and a bismuth borate.", "electronic_dielectric_constant": 3.79, "static_dielectric_constant": 11.4, "mean_born_charges_e": {"Ga": 2.83, "O": -1.99, "Zn": 2.08}}, "run_times": ["r²SCAN+rVV10 relaxation, perturbation theory with a field and Allen–Feldman sums in our DFT code (103 atoms): 591 s on 16 vCPUs (AMD EPYC)."]}